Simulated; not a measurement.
{"formula": "NbCrFe", "space_group": "Amm2", "property": "orbital make-up of the electronic states", "method": {"name": "r²SCAN, with Löwdin's projections of the states", "program": "our DFT code", "known_error": "In our tests on 61 crystals, our DFT code and VASP agreed within 0.05 eV on a centre and 1 point on a share nine times in ten, but another choice of orbitals often changes a share by 10 to 60% of itself, and typically moves a centre by 0.1 eV, or by 0.3 for an early metal's d and 0.7 for a metal's p."}, "notes": ["Our DFT code projects the states on free atoms' orbitals, made orthogonal by Löwdin's method, and our own script averages over energy, so counts and shares are approximate.", "A shell's centre is the mean energy of the middle 80% of its filled states, over all its element's atoms, and its marks are the means around their 10% and 90% points. Its count includes its share of the bonds, so a formally empty shell has one too.", "Energies are from the Fermi level, and states are counted down to −12 eV, or −17 for Nb 4d and Cr 3d. A shell may have gaps between its marks, so its centre is a mean and needn't be a level. Weight in a distant band can pull a mark far out, and the centre too.", "Densities of states are of both spins, and are converged to about 5%, except beside narrow peaks and in dips. Those at the Fermi level are averaged over about 0.1 eV, so beside a steep edge they take in its tail.", "The rest of the states lies in shells that aren't named, such as most elements' outer s, or in no orbital, as between the atoms. Most metals' empty p shells aren't projected on, so their neighbours' counts and shares take in part of that weight.", "The remaining notes are on the crystal's structure and ground state.", "r²SCAN puts the magnetic metals Cr, Fe and Co too low in energy beside many of their compounds, so one that has been made can seem unstable, most of all where that element is among its competing phases.", "r²SCAN can give a metal moments that are too large, or that the real one lacks, and can choose the wrong order."], "structure": {"cell": {"a": 7.969, "b": 4.824, "c": 8.558}, "sites": [["Nb", "4c", 0.1879, 0, 0], ["Nb", "4c", 0.3078, 0, 0.3323], ["Cr", "4c", 0.2517, 0, 0.6664], ["Cr", "4d", 0, 0.2485, 0.2474], ["Fe", "2a", 0, 0, 0.4949], ["Fe", "2b", 0.5, 0, 0.8357], ["Fe", "4e", 0.5, 0.2468, 0.0815]], "relaxed_in": "r²SCAN", "starting_structure": "a calculated one from the Materials Project"}, "values": {"filled_shells": {"Nb 4d": {"electrons_per_atom": 4.3, "centre_eV": -2.23, "lower_mark_eV": -4.4, "upper_mark_eV": -0.6}, "Cr 3d": {"electrons_per_atom": 5.2, "centre_eV": -1.98, "lower_mark_eV": -3.9, "upper_mark_eV": -0.5}, "Fe 3d": {"electrons_per_atom": 6.7, "centre_eV": -2.75, "lower_mark_eV": -4.4, "upper_mark_eV": -0.9}}, "states_at_the_fermi_level_per_eV_per_atom": 0.78, "mean_states_per_eV_per_atom_in_ranges_from_the_fermi_level": {"−1.5 to 0 eV": 1.15, "−0.3 to 0 eV": 0.76, "0 to 0.3 eV": 0.87, "0 to 1.5 eV": 1.12}, "shares_at_the_fermi_level_percent": {"Cr 3d": 36, "Nb 4d": 29, "Fe 3d": 26, "the rest": 9}, "states_at_the_fermi_level_per_eV_per_atom_of_its_element": {"Nb 4d": 0.67, "Cr 3d": 0.85, "Fe 3d": 0.61}}, "ground_state": {"method": "r²SCAN", "program": "our DFT code", "energy_above_hull_meV_per_atom": 101, "magnetic_order": "ferrimagnetic"}, "notes_on_the_results": {"notes": ["Within 1.5 eV of the Fermi level the density of states, per eV and atom and averaged over about 0.1 eV, is highest (1.72) at −1.35 eV. Within 1.5 eV of the Fermi level it is lowest (0.77) at −0.15 eV."]}, "run_times": {"this_property": ["Our DFT code, r²SCAN single point with density of states (12 atoms, 405 k-points, 2,304-point k-mesh for the density of states, spin-polarised): 3.7 min on 16 vCPUs (AMD EPYC)."]}}